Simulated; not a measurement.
{"formula": "V2O5", "space_group": "P2_1/m", "property": "core-level binding energy in X-ray photoemission", "of": {"line": "O 1s"}, "method": {"name": "HSE06 without the valence electrons' spin–orbit coupling, with a core electron taken out of one atom in a supercell of 56 atoms, and the valence electrons relaxed (ΔSCF)", "program": "dft", "known_error": "In our tests without moments, this calculation in HSE06 missed 25 measured lines of B to Ti by 0.45 eV on average, mostly on the low side."}, "notes": ["The hole leaves the supercell charged. The DFT code adds 0.41 eV for its periodic images, with the electrons' permittivity of 4.4 to 7.4 that it gives in r²SCAN.", "Counted from the valence band's top, an energy tells as much of that top as of the atom's charge, and a spectrum that is counted from the Fermi level would lie higher.", "The sites of O are numbered as the structure lists them, and a value without a site is the mean over its atoms.", "The energies are the calculation's own, with no measured line to set their scale. In the supercell, the DFT code's search for a lower state of the electrons was off. Satellites, vibrations and surfaces are left out.", "The remaining notes are on the crystal's structure and ground state.", "The measured crystal that matches it was made under high pressure, and may be only metastable at normal pressure.", "A real form can lie above another if it is made at high pressure or temperature. DFT can also misrank two forms, as r²SCAN puts rutile above anatase, and hcp Co above bcc.", "The gap in r²SCAN+rVV10 is typically 20 to 30% too narrow, by our tests."], "caution": "The crystal's structure or ground state is in some doubt; see the notes after the results.", "values": {"binding_energy_from_the_valence_band_top_eV": 526.46, "binding_energy_from_the_valence_band_top_by_site_eV": {"O1": 526.24, "O2": 526.27, "O3": 526.68, "O4": 526.7, "O5": 526.38}, "counted_from": "the valence band's top"}, "structure": {"cell": {"a": 6.261, "b": 3.537, "c": 7.043, "beta": 90.46}, "sites": [["V", "2e", 0.1953, 0.25, 0.4002], ["V", "2e", 0.742, 0.25, 0.2181], ["O", "2e", 0.0369, 0.25, 0.1983], ["O", "2e", 0.261, 0.25, 0.6958], ["O", "2e", 0.4397, 0.25, 0.3242], ["O", "2e", 0.6765, 0.25, 0.0038], ["O", "2e", 0.8542, 0.25, 0.5325]], "relaxed_in": "r²SCAN+rVV10", "starting_structure": "a measured one from the Crystallography Open Database"}, "ground_state": {"method": "r²SCAN+rVV10", "program": "dft", "energy_above_hull_meV_per_atom": 16, "magnetic_order": "none"}, "notes_on_the_results": {"notes": ["The same calculation in plain r²SCAN gives a mean of 527.76 eV. Part of that difference is the core's own, and alike in all of the element's crystals.", "The remaining notes are on the crystal's structure and ground state.", "The crystal lies 16 meV per atom above another structure of this formula, one from our own calculations in space group P4/n."]}, "run_times": {"this_property": ["HSE06 single point (14 atoms, 64 k-points): 23 s on 16 vCPUs (AMD EPYC).", "r²SCAN DFPT permittivity and Born charges with their ground state (14 atoms, 108 k-points, further k-points of its own for the field's response): 14 s on 16 vCPUs (AMD EPYC).", "pydefect, image-charge correction: 2 s on 4 vCPUs (AMD EPYC).", "HSE06 ΔSCF core-level binding energy from a ground state and a spin-polarised core-hole run, 5 runs (56 atoms, 16 k-points): 20 to 24 min each on 32 vCPUs (AMD EPYC), summing to 1.9 h.", "r²SCAN+rVV10 single point (14 atoms, 64 k-points): 9 s on 4 vCPUs (AMD EPYC).", "r²SCAN single point (14 atoms, 64 k-points): 8 s on 4 vCPUs (AMD EPYC).", "r²SCAN ΔSCF core-level binding energy from a ground state and a spin-polarised core-hole run, 5 runs (56 atoms, 16 k-points): 1.7 to 3.1 min each on 16 vCPUs, summing to 11 min.", "Together these used 62 vCPU-hours."]}}